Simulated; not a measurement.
{"formula": "Rb2KLuI6", "space_group": "Fm-3m", "property": "refractive index and optical absorption", "method": {"name": "r²SCAN+rVV10 by independent particles, moved to HSE06's gap, without excitons, local fields, phonons or spin–orbit coupling", "program": "dft", "known_error": "In our tests on 54 crystals with direct gaps over 1.2 eV, it missed the refractive index measured below the gap by 3% on average, while Abbe numbers were about a quarter too high, and absorption near the edge was often only half the measured."}, "notes": ["If p, d or f levels of I form a band edge, spin–orbit coupling mixes them, which can brighten a weak or forbidden transition, though not one that parity forbids.", "The onsets rest on HSE06's gap, which is too narrow in such halides, and leave out excitons, which lower a real edge and so take back part of that error. In our tests on five, that gap lay from 1.5 eV under the measured edge of absorption to 0.3 above it.", "The remaining notes are on the crystal's structure and ground state.", "The gap of a halide in r²SCAN+rVV10 is typically 25 to 35% too narrow, by our tests.", "With spin–orbit coupling a gap in r²SCAN+rVV10 is usually too narrow, so it needn't be nearer the real one than the gap without."], "caution": "Some of these results are doubtful; see the notes after them.", "structure": {"cell": {"a": 12.381}, "sites": [["Rb", "8c", 0.25, 0.25, 0.25], ["K", "4a", 0, 0, 0], ["Lu", "4b", 0.5, 0.5, 0.5], ["I", "24e", 0.2627, 0, 0]], "relaxed_in": "r²SCAN+rVV10", "starting_structure": "a guess, made by putting other elements into a known structure and scaling its cell"}, "values": {"refractive_index_at_long_wavelengths": 1.83, "electronic_permittivity": 3.34, "refractive_index_at_589_nm": 1.89, "abbe_number": 20, "onset_of_direct_absorption_at_1_per_μm_eV": 4.6, "onset_above_band_gap_eV": 0.24, "onset_of_direct_absorption_at_10_per_μm_eV": 4.71, "direct_absorption_at_589_nm_per_μm": 0, "efficiency_of_an_ideal_solar_cell_0.5_μm_thick_by_direct_absorption_percent": 0.0}, "ground_state": {"method": "r²SCAN+rVV10", "program": "dft", "energy_above_hull_meV_per_atom": 74, "magnetic_order": "none"}, "notes_on_the_results": {"notes": ["Every transition is moved up by 0.45 eV, which makes the least direct gap 4.37 eV, as in HSE06. That is also its band gap.", "The transition across r²SCAN+rVV10's least direct gap, at Γ, is forbidden or nearly so: its Kane energy 2|p|²/m is under 0.01 eV. The first transition at that point whose mean Kane energy is 1 eV or more lies 0.29 eV higher.", "Up to 11 eV, the mean ε₂, smoothed by 0.1 eV, has peaks of 4.9 at 5.1 eV, 6.7 at 7.1 eV and 5.2 at 8.4 eV.", "Spin–orbit coupling, which is left out, narrows the least direct gap by 0.23 eV, and may move the onsets by as much."]}, "run_times": {"this_property": ["HSE06 single point with band energies (10 atoms, 16 k-points, bands at 2 k-points): 9 s on 16 vCPUs (AMD EPYC).", "r²SCAN+rVV10 single point with independent-particle optics (10 atoms, 4×4×4 k-mesh, 160 bands, k·p interpolation between the k-points): 68 s on 4 vCPUs (Intel Xeon).", "r²SCAN+rVV10 single point with independent-particle optics (10 atoms, 4×4×4 k-mesh, 1 k-point for the optics, 40 empty bands): 47 s on 4 vCPUs (Intel Xeon).", "Together these used 10 vCPU-minutes."]}}